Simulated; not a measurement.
{"formula": "YAc2MoO6", "space_group": "P2_1/c", "property": "effective masses", "method": {"name": "r²SCAN+U without spin–orbit coupling or phonons, as the bare bands' conductivity masses, averaged over each edge's carriers at 300 K", "program": "The DFT code and BoltzTraP2 26.3.1"}, "notes": ["A carrier's mass is the harmonic mean over directions.", "The distance to the next band is the least at one k-point, among the states within 0.1 eV of the edge.", "Spin–orbit coupling on its heavy atoms can change the masses markedly.", "The moments are held in their order, which a real crystal may have lost at 300 K. Another order, even of nearly the same energy, can halve or double a heavy mass.", "These masses can depend strongly on the U, and with the same U two codes differed by a quarter in one of our tests. Real carriers in such a crystal may hop as small polarons, which are left out.", "Coordinates of k are in the reciprocal axes of the conventional cell.", "The remaining notes are on the crystal's structure and ground state.", "The gap in r²SCAN+U may be too narrow, but a U on Mo or W can also open a gap in a crystal that is really a metal.", "r²SCAN+U can choose the wrong magnetic order, or give one to a crystal that really has none."], "caution": "Some of these results are doubtful; see the notes after them.", "structure": {"cell": {"a": 5.915, "b": 6.042, "c": 10.266, "beta": 124.92}, "sites": [["Y", "2a", 0, 0, 0], ["Ac", "4e", 0.2618, 0.0449, 0.7505], ["Mo", "2d", 0.5, 0, 0.5], ["O", "4e", 0.1574, 0.0361, 0.256], ["O", "4e", 0.2633, 0.7006, 0.0531], ["O", "4e", 0.3545, 0.2097, 0.0521]], "relaxed_in": "r²SCAN+U (U = 2.7 eV on Mo)", "starting_structure": "a calculated one from the Alexandria database"}, "values": {"electron_mass_mₑ": 2.1, "electron_masses_by_direction_mₑ": {"along b": 1.1, "at 12° from the normal to the ab plane": 3.2, "at 12° from a": 4.6}, "electron_density_of_states_mass_mₑ": 2.2, "effective_density_of_conduction_states_at_300_K_per_cm3": 8e+19, "conduction_bottom_at": "Γ", "distance_to_the_next_conduction_band_of_its_spin_eV": 0.12, "hole_mass_mₑ": 5.2, "hole_masses_by_direction_mₑ": {"along b": 2.9, "at 3° from a": 5.8, "at 3° from the normal to the ab plane": 16}, "hole_density_of_states_mass_mₑ": 7.0, "effective_density_of_valence_states_at_300_K_per_cm3": 4.7e+20, "valence_top_at": "zone-boundary point k = (0.5, 0.5, 0)", "distance_to_the_next_valence_band_of_its_spin_eV": 0.03}, "ground_state": {"method": "r²SCAN+U", "program": "dft", "energy_above_hull_meV_per_atom": 11, "magnetic_order": "antiferromagnetic"}, "notes_on_the_results": {"on_the_method": {"known_error": "We have no test on magnets or on bands as narrow as its holes', whose masses depend strongly on the functional and the U, and whose real carriers often hop as small polarons."}}, "run_times": {"this_property": ["r²SCAN+U single point with band energies, 5 runs (20 atoms, 140 k-points, spin-polarised): from 1.9 min (bands at 101 k-points) to 7.0 min (bands at 320 k-points) on 16 vCPUs (Intel Xeon), summing to 27 min.", "BoltzTraP2, band interpolation and Boltzmann transport (20 atoms, 14 bands, 642 irreducible k-points): 12 s on 4 vCPUs (AMD EPYC).", "Together these used 7.1 vCPU-hours."]}}